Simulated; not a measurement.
{"material": "amorphous Al₂Zr₂O₇ on 4H-SiC", "family": "amorphous insulators on GaN and silicon carbide", "design": {"channel": "4H-SiC", "host": "Al", "guest": "Zr", "share": 0.5, "nitrogen": 0}, "what": "one cell of amorphous Al₂Zr₂O₇", "formula": "Al20Zr20O70", "method": "Quenched from the melt with the learned potential PET-MAD, which also gave the vibrations, and relaxed with its cell in r²SCAN (our DFT code). The gap with vibrations is from one snapshot, so its difference from the gap at rest is noisy. A gap is at Γ. It passes over one filled level for every 20 anions, and up to as many empty ones that are spread over fewer than ten atoms. The optical permittivity is from r²SCAN in VASP.", "check_against_measurements": {"summary": "Barriers for holes were compared with 18 photoemission values from three groups, mostly of simple oxides on GaN. A change of insulator within one group's values was 0.63 eV off, against 1.03 eV for predicting no change, but among the metal oxides alone it was hardly better than predicting no change. Barriers for electrons failed the same check (1.6 eV off, no better than no change), and oxynitrides, the interface's own dipole and the other properties are unchecked.", "properties": {"barrier for holes": {"bar": "missed, with an error in a change of 0.63 eV, where 0.5 was allowed and predicting no change gives 1.03", "least_change_taken_as_resolved": "0.65 eV"}}, "failed": {"barrier for electrons": "an error in a change of 1.63 eV, against a bar of 0.50 and 1.60 for predicting no change"}}, "known_limit": "Against 12 measured cases on GaN and SiC, ten of this method's conduction edges were within about 0.8 eV, as often high as low. MgO's was about 3 eV too low, and that of an oxide of Al and Ti 1.5 eV too high. So a change in the barrier for electrons between insulators was no better than predicting none.", "caveats": ["By our own rule, a cell is partly crystallised if its cations' strongest Bragg peak is over half a perfect crystal's. Glassy ones have 0.15 to 0.4 of it, and some lie between.", "The hybrid's gaps of these glasses can miss those of real films by about 2 eV either way. Silica's is 9.9 eV against a measured 8.9 (Afanas'ev and Stesmans, 2000), and MgO's barriers on GaN are 2.3 eV for holes and 0.1 for electrons, against a measured 1.2 and 2.8 (Supardan and colleagues, 2019)."], "quench_ps": 13.8, "partly_crystallised": false, "density_g_cm3": 4.313, "optical_permittivity_zz": 3.7, "gap_ev": {"r2scan": 4.565, "hse06": 5.698, "dielectric_dependent_pbe0": 6.671, "dielectric_dependent_pbe0_with_vibrations": 6.619}, "cations": {"Al": {"anions_around": 4.65, "median_bond_angstrom": 1.808}, "Zr": {"anions_around": 6.45, "median_bond_angstrom": 2.132}}, "largest_force_left_ev_angstrom": 0.034, "structure_from_learned_potential": {"lattice_angstrom": [[11.048, 0.0, 0.0], [0.0, 11.048, 0.0], [0.0, 0.0, 11.048]], "sites_fractional": [["O", 0.0372, 0.9808, 0.4561], ["Al", 0.2296, 0.0133, 0.7905], ["O", 0.8956, 0.8276, 0.2034], ["O", 0.5778, 0.6486, 0.2206], ["Al", 0.4268, 0.1301, 0.4276], ["O", 0.4657, 0.7258, 0.406], ["Al", 0.1117, 0.4295, 0.8151], ["O", 0.2008, 0.9892, 0.9446], ["O", 0.256, 0.3526, 0.4987], ["Zr", 0.4998, 0.4904, 0.6861], ["O", 0.1923, 0.743, 0.552], ["Zr", 0.765, 0.7214, 0.6723], ["O", 0.8638, 0.4203, 0.5394], ["Zr", 0.4006, 0.3207, 0.8933], ["O", 0.1658, 0.0556, 0.1917], ["O", 0.2176, 0.3698, 0.9158], ["O", 0.4407, 0.1971, 0.5705], ["Zr", 0.309, 0.9915, 0.0863], ["Al", 0.0256, 0.0797, 0.1157], ["O", 0.0802, 0.5369, 0.0982], ["O", 0.7491, 0.301, 0.3518], ["Al", 0.47, 0.2607, 0.1579], ["Al", 0.8389, 0.9832, 0.9246], ["O", 0.6926, 0.524, 0.3655], ["Zr", 0.8918, 0.9025, 0.3692], ["O", 0.9033, 0.9032, 0.8051], ["O", 0.2657, 0.1114, 0.4504], ["O", 0.4518, 0.5044, 0.8765], ["Al", 0.2352, 0.6899, 0.0995], ["Zr", 0.7573, 0.4355, 0.2086], ["O", 0.5845, 0.0797, 0.7076], ["O", 0.705, 0.8162, 0.3316], ["Zr", 0.7296, 0.7721, 0.1338], ["O", 0.953, 0.7155, 0.6506], ["O", 0.5858, 0.715, 0.0071], ["Zr", 0.2648, 0.7222, 0.7433], ["O", 0.3369, 0.9209, 0.7093], ["Zr", 0.0501, 0.8164, 0.9326], ["O", 0.7223, 0.2155, 0.5773], ["Zr", 0.1084, 0.1302, 0.3645], ["O", 0.3424, 0.3382, 0.0932], ["Al", 0.4785, 0.7486, 0.1268], ["Zr", 0.0069, 0.6624, 0.2346], ["O", 0.3344, 0.8227, 0.1327], ["O", 0.8109, 0.2655, 0.1476], ["O", 0.9933, 0.4288, 0.9182], ["O", 0.4464, 0.7341, 0.7899], ["Zr", 0.3098, 0.6565, 0.4213], ["Zr", 0.6028, 0.0573, 0.0402], ["O", 0.0954, 0.3373, 0.6826], ["O", 0.5318, 0.2277, 0.0023], ["O", 0.4282, 0.2506, 0.3204], ["O", 0.5669, 0.3976, 0.1757], ["Al", 0.7917, 0.1653, 0.2771], ["O", 0.3801, 0.6104, 0.1058], ["O", 0.728, 0.9041, 0.0045], ["O", 0.6616, 0.8692, 0.7039], ["O", 0.322, 0.1568, 0.8018], ["O", 0.163, 0.5596, 0.736], ["O", 0.1966, 0.6631, 0.2739], ["O", 0.9779, 0.7297, 0.4034], ["O", 0.6758, 0.6719, 0.5371], ["O", 0.0947, 0.7734, 0.1062], ["Al", 0.7172, 0.4019, 0.4706], ["O", 0.9423, 0.4784, 0.2941], ["O", 0.6703, 0.0826, 0.2084], ["Al", 0.9223, 0.5492, 0.0021], ["Zr", 0.0002, 0.9286, 0.6463], ["Al", 0.6226, 0.6753, 0.3853], ["O", 0.3735, 0.4958, 0.3288], ["O", 0.098, 0.5224, 0.4983], ["O", 0.2187, 0.7131, 0.9256], ["O", 0.6458, 0.5997, 0.768], ["O", 0.8377, 0.6154, 0.1421], ["O", 0.5457, 0.3263, 0.7725], ["Al", 0.049, 0.6712, 0.5356], ["Zr", 0.7181, 0.0244, 0.5838], ["Al", 0.5771, 0.2375, 0.6468], ["Zr", 0.5006, 0.9262, 0.7753], ["O", 0.1749, 0.3045, 0.268], ["O", 0.8858, 0.0765, 0.6466], ["O", 0.834, 0.876, 0.5494], ["O", 0.0136, 0.2579, 0.4547], ["O", 0.031, 0.2263, 0.0485], ["O", 0.5636, 0.8847, 0.1709], ["O", 0.586, 0.3986, 0.5599], ["O", 0.4368, 0.0966, 0.1525], ["O", 0.3502, 0.5755, 0.5937], ["Al", 0.9887, 0.4187, 0.4322], ["Al", 0.4706, 0.5209, 0.2024], ["Al", 0.2184, 0.4655, 0.6096], ["Zr", 0.2635, 0.2143, 0.6313], ["O", 0.5324, 0.0134, 0.428], ["O", 0.1305, 0.8568, 0.7644], ["O", 0.131, 0.0765, 0.679], ["O", 0.9408, 0.087, 0.2551], ["O", 0.9707, 0.9778, 0.0119], ["O", 0.4662, 0.9683, 0.9476], ["Al", 0.5391, 0.6374, 0.8827], ["Al", 0.6195, 0.9609, 0.3078], ["O", 0.7657, 0.0407, 0.3985], ["O", 0.3306, 0.3791, 0.7091], ["Al", 0.307, 0.352, 0.3503], ["Zr", 0.9108, 0.2594, 0.6333], ["Zr", 0.861, 0.2868, 0.9671], ["Zr", 0.1522, 0.3655, 0.0883], ["O", 0.7643, 0.1216, 0.9444], ["O", 0.7917, 0.4476, 0.0151], ["O", 0.9278, 0.6859, 0.9252], ["O", 0.8476, 0.2938, 0.7876]]}, "structure_after_r2scan": {"lattice_angstrom": [[10.795, -0.293, -0.097], [-0.293, 10.991, 0.151], [-0.097, 0.151, 11.316]], "sites_fractional": [["O", 0.0336, 0.9816, 0.4606], ["Al", 0.2322, 0.0143, 0.7902], ["O", 0.8948, 0.8329, 0.2087], ["O", 0.568, 0.6424, 0.2191], ["Al", 0.4264, 0.126, 0.4294], ["O", 0.467, 0.7352, 0.397], ["Al", 0.1234, 0.4188, 0.8192], ["O", 0.1984, 0.9906, 0.9406], ["O", 0.2565, 0.3528, 0.4962], ["Zr", 0.515, 0.4986, 0.6748], ["O", 0.1975, 0.7428, 0.5582], ["Zr", 0.7572, 0.7214, 0.6633], ["O", 0.8704, 0.4212, 0.5364], ["Zr", 0.4163, 0.3152, 0.8805], ["O", 0.1606, 0.0518, 0.1946], ["O", 0.2297, 0.3561, 0.9224], ["O", 0.4458, 0.1911, 0.5687], ["Zr", 0.2958, 0.9844, 0.0897], ["Al", 0.0192, 0.0808, 0.1205], ["O", 0.0929, 0.549, 0.098], ["O", 0.752, 0.3021, 0.3499], ["Al", 0.4692, 0.2593, 0.1624], ["Al", 0.8328, 0.9871, 0.9235], ["O", 0.702, 0.5264, 0.3634], ["Zr", 0.8867, 0.9, 0.3717], ["O", 0.8989, 0.9114, 0.8071], ["O", 0.2624, 0.1101, 0.4513], ["O", 0.4565, 0.4994, 0.8678], ["Al", 0.2216, 0.6835, 0.0814], ["Zr", 0.7607, 0.4359, 0.2066], ["O", 0.5916, 0.0813, 0.7091], ["O", 0.7009, 0.8108, 0.3343], ["Zr", 0.7258, 0.7691, 0.1379], ["O", 0.9499, 0.7157, 0.6458], ["O", 0.5804, 0.7115, 0.0097], ["Zr", 0.2593, 0.7267, 0.745], ["O", 0.3398, 0.9249, 0.7147], ["Zr", 0.0444, 0.8277, 0.9292], ["O", 0.7249, 0.2179, 0.5721], ["Zr", 0.1046, 0.1351, 0.3633], ["O", 0.35, 0.364, 0.1237], ["Al", 0.4703, 0.7413, 0.1254], ["Zr", 0.0079, 0.6706, 0.2395], ["O", 0.3287, 0.8154, 0.1256], ["O", 0.8115, 0.2663, 0.1494], ["O", 0.0097, 0.4334, 0.9264], ["O", 0.4439, 0.7362, 0.7959], ["Zr", 0.3103, 0.6562, 0.423], ["Zr", 0.5997, 0.0555, 0.0478], ["O", 0.1046, 0.3353, 0.6841], ["O", 0.5259, 0.2317, 0.0083], ["O", 0.4293, 0.2485, 0.3234], ["O", 0.5726, 0.3984, 0.1778], ["Al", 0.7897, 0.1666, 0.2797], ["O", 0.3649, 0.6053, 0.0979], ["O", 0.7232, 0.905, 0.0097], ["O", 0.6537, 0.8669, 0.6944], ["O", 0.3302, 0.1569, 0.796], ["O", 0.1769, 0.5516, 0.7387], ["O", 0.1895, 0.673, 0.287], ["O", 0.9723, 0.7295, 0.4062], ["O", 0.6466, 0.6476, 0.5448], ["O", 0.091, 0.7793, 0.1008], ["Al", 0.7202, 0.3996, 0.4659], ["O", 0.9512, 0.4826, 0.2935], ["O", 0.6604, 0.0831, 0.2153], ["Al", 0.9316, 0.554, 0.0004], ["Zr", 0.9962, 0.9317, 0.6445], ["Al", 0.6154, 0.6639, 0.3829], ["O", 0.3727, 0.5001, 0.3275], ["O", 0.1037, 0.5252, 0.5025], ["O", 0.2075, 0.7168, 0.92], ["O", 0.6512, 0.6093, 0.7759], ["O", 0.8396, 0.618, 0.1378], ["O", 0.5632, 0.3292, 0.7685], ["Al", 0.0479, 0.672, 0.5353], ["Zr", 0.7098, 0.0229, 0.5769], ["Al", 0.5835, 0.2399, 0.6462], ["Zr", 0.5052, 0.9279, 0.7832], ["O", 0.1708, 0.3028, 0.2688], ["O", 0.8836, 0.0761, 0.6392], ["O", 0.8238, 0.8731, 0.5483], ["O", 0.0129, 0.2576, 0.456], ["O", 0.0325, 0.2301, 0.0554], ["O", 0.5598, 0.881, 0.1716], ["O", 0.5893, 0.3955, 0.5567], ["O", 0.4266, 0.0953, 0.1536], ["O", 0.3619, 0.5733, 0.5866], ["Al", 0.9939, 0.4193, 0.4301], ["Al", 0.4523, 0.505, 0.1882], ["Al", 0.2251, 0.4631, 0.6106], ["Zr", 0.2687, 0.2133, 0.6256], ["O", 0.5284, 0.0084, 0.429], ["O", 0.1265, 0.8608, 0.7623], ["O", 0.1328, 0.0769, 0.6774], ["O", 0.9367, 0.088, 0.2566], ["O", 0.9662, 0.9839, 0.0123], ["O", 0.4647, 0.97, 0.95], ["Al", 0.538, 0.638, 0.8834], ["Al", 0.6109, 0.9526, 0.3109], ["O", 0.7641, 0.0391, 0.3983], ["O", 0.3433, 0.3765, 0.7015], ["Al", 0.3098, 0.3512, 0.351], ["Zr", 0.915, 0.2601, 0.6336], ["Zr", 0.8635, 0.2889, 0.9706], ["Zr", 0.1603, 0.3741, 0.0894], ["O", 0.7575, 0.1231, 0.9472], ["O", 0.7991, 0.4474, 0.0134], ["O", 0.926, 0.6873, 0.9182], ["O", 0.8712, 0.2829, 0.7929]]}, "run_times": ["r²SCAN and HSE06 on the channel's crystal in our DFT code (8 atoms): 8 s on 16 vCPUs (Intel Xeon).", "melt, quench and vibrations of the glass with PET-MAD, 6 runs (110 atoms): 1,083 to 4,447 s each on 4 vCPUs (AMD EPYC, Intel Xeon).", "r²SCAN relaxation of the glass in our DFT code, 6 runs (110 atoms): 102 to 348 s each on 16 vCPUs (AMD EPYC, Intel Xeon).", "levels of the glass in our DFT code, once with HSE06 and twice with dielectric-dependent PBE0, 6 runs (110 atoms): 188 to 1,112 s each on 16 vCPUs (AMD EPYC, Intel Xeon).", "melt and quench of the insulator on the channel with PET-MAD, 10 runs (279 atoms): 1,060 to 5,962 s each on 16 vCPUs (AMD EPYC, Intel Xeon).", "r²SCAN relaxation of the stack in our DFT code, 10 runs (375 atoms): 129 to 354 s each on 16 vCPUs (AMD EPYC, Intel Xeon)."]}